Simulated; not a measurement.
{"formula": "Ca3Cu2Sn3", "space_group": "C2/m", "property": "electric field gradients and quadrupole couplings", "method": {"name": "r²SCAN", "program": "dft", "known_error": "In our tests on 74 crystals, 83 quadrupole couplings of various elements lay typically 10% from the measured ones, and within 25% four times in five, though small ones can be far off."}, "notes": ["The gradients are for atoms at rest. Vzz is the tensor's principal value of largest size. A coupling is the size of eQVzz/h, for the isotope's tabulated quadrupole moment Q (Stone, IAEA, INDC(NDS)-0833, 2021). A site's number counts its element's sites in the structure's order.", "Spin–orbit coupling is left out, which can move the gradients at and beside Sn. In our tests it moved some heavy elements' by next to nothing, and Bi's in Bi₂Se₃ by over half."], "caution": "Some of these results are doubtful; see the notes after them.", "structure": {"cell": {"a": 17.024, "b": 4.417, "c": 5.236, "beta": 100}, "sites": [["Ca", "2a", 0, 0, 0], ["Ca", "4i", 0.1526, 0, 0.5826], ["Cu", "4i", 0.2261, 0, 0.1056], ["Sn", "2d", 0, 0.5, 0.5], ["Sn", "4i", 0.3572, 0, 0.9023]], "relaxed_in": "r²SCAN", "starting_structure": "a calculated one from the Alexandria database"}, "values": {"sites": {"Ca1": {"Vzz_1e21_V_per_m2": 1.19, "asymmetry": 0.9, "isotope": "43Ca", "quadrupole_coupling_size_MHz": 1.18, "highest_NQR_line_MHz": 0.23}, "Ca2": {"Vzz_1e21_V_per_m2": -0.81, "asymmetry": 0.09, "isotope": "43Ca", "quadrupole_coupling_size_MHz": 0.796, "highest_NQR_line_MHz": 0.17}, "Cu": {"Vzz_1e21_V_per_m2": 6.39, "asymmetry": 0.32, "Vzz_axis": "towards a neighbouring Ca", "isotope": "63Cu", "quadrupole_coupling_size_MHz": 34.0, "highest_NQR_line_MHz": 17.3}, "Sn1": {"Vzz_1e21_V_per_m2": -31.2, "asymmetry": 0.33}, "Sn2": {"Vzz_1e21_V_per_m2": -9.88, "asymmetry": 0.97}}}, "ground_state": {"method": "r²SCAN", "program": "dft", "energy_above_hull_meV_per_atom": 94, "magnetic_order": "none"}, "notes_on_the_results": {"notes": ["By Löwdin's projections, Cu's d orbitals hold 9.76 electrons, and dxy + dx²−y² − (dxz + dyz)/2 − dz² is −0.04, with z along the axis of Vzz. These counts move charge from anions to cations, so they compare only between sites with like neighbours, and to about 0.03 electron. A positive imbalance makes Vzz more positive, but uneven p orbitals, which aren't counted, often outweigh it.", "At Ca1, Ca2, Sn1 and Sn2, a coarser mesh of k-points may change the gradient by up to a quarter, or by 0.04 × 10²¹ V/m² where it is small.", "Where the asymmetry is near 1, Vzz's sign and axis say little.", "The remaining notes are on the crystal's structure and ground state.", "Another structure of this formula, one from Alexandria in space group Cmcm, lies 81 meV per atom below the crystal."]}, "run_times": {"this_property": ["r²SCAN single point with electric field gradients, 2 runs (8 atoms): 16 s (1,080 k-points) and 29 s (2,080 k-points) on 16 vCPUs (Intel Xeon).", "r²SCAN single point (8 atoms, 512 k-points): 13 s on 16 vCPUs (Intel Xeon).", "Together these used 15 vCPU-minutes."]}}